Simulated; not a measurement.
{"formula": "V2MoCr2", "space_group": "R-3m", "property": "plasma frequency and Fermi velocity", "method": {"name": "r²SCAN", "program": "The DFT code and BoltzTraP2 26.3.1", "known_error": "In our tests on 28 metals, its plasma frequencies missed the measured ones by 13% in the median and were mostly too high, most of all in the magnets Fe and FeSn, at 1.7 and 2.6 times the measured."}, "notes": ["BoltzTraP2 interpolated the bands from 9614 irreducible k-points. The sums over the Fermi surface are at 300 K, without spin–orbit coupling. The plasma frequency is Drude's, unscreened. All electrons are taken to have one mean free path λ, which isn't calculated. Correlations that make electrons heavier are left out.", "These are the figures of the magnetic order that is given, and can change much with that order.", "The remaining notes are on the crystal's structure and ground state.", "r²SCAN puts the magnetic metals Cr, Fe and Co too low in energy beside many of their compounds, so one that has been made can seem unstable, most of all where that element is among its competing phases."], "caution": "The crystal's structure or ground state is in some doubt; see the notes after the results.", "structure": {"cell": {"a": 4.197, "c": 12.72}, "sites": [["V", "6c", 0, 0, 0.2027], ["Mo", "3a", 0, 0, 0], ["Cr", "6c", 0, 0, 0.4031]], "relaxed_in": "r²SCAN", "starting_structure": "a calculated one from the Alexandria database"}, "values": {"plasma_frequency_eV": 5.34, "rms_fermi_velocity_1e5_m_per_s": 4.99, "resistivity_times_mean_free_path_1e-16_ohm_m2": 9.15, "lowest_plasma_frequency_eV": 4.85, "highest_plasma_frequency_eV": 5.57, "resistivity_times_mean_free_path_along_best_axis_1e-16_ohm_m2": 8.47, "resistivity_times_mean_free_path_along_worst_axis_1e-16_ohm_m2": 10.9}, "ground_state": {"method": "r²SCAN", "program": "dft", "energy_above_hull_meV_per_atom": 103, "magnetic_order": "antiferromagnetic", "kind_of_order_is_decided_in_this_method": false}, "notes_on_the_results": {"notes": ["The plasma frequency is 5.57 eV in the ab plane and 4.85 along c, with a root mean square of 5.34. On their own k-mesh, these sums have 0.57 states per eV and atom at the Fermi level.", "The resistivity times λ is 8.47 × 10⁻¹⁶ Ω m² in the ab plane and 10.9 along c, with a harmonic mean of 9.15.", "The remaining notes are on the crystal's structure and ground state.", "The magnetic order is undecided, since the lowest states are too close to rank with confidence. DFT often gives a metal weak moments that the real one lacks, so this one's may not be real."]}, "run_times": {"this_property": ["r²SCAN single point with band energies, 31 runs (10 atoms, 800 k-points, spin-polarised): from 15 s (bands at 80 k-points) to 55 s (bands at 641 k-points) on 16 vCPUs, summing to 19 min.", "BoltzTraP2, band interpolation and Boltzmann transport, 4 runs (10 atoms): from 9 s (16 bands, 80 irreducible k-points) to 30 s (18 bands, 1,456 irreducible k-points) on 4 vCPUs (AMD EPYC), summing to 69 s.", "BoltzTraP2, band interpolation and Boltzmann transport, 2 runs (10 atoms, 18 bands): 1.9 min (3,266 irreducible k-points) and 8.2 min (9,614 irreducible k-points) on 32 vCPUs (AMD EPYC).", "Together these used 10 vCPU-hours."]}}